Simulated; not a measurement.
{"formula": "CaGeSe2", "space_group": "Pmn2_1", "property": "band gap under pressure", "method": {"name": "r²SCAN+rVV10, from cells of slightly less and more volume with the shape and atoms relaxed, at 0 K", "program": "dft", "known_error": "In our tests of r²SCAN on nine mostly stiff crystals without moments, the gap's dE/d ln V was on average 1.0 eV from the measured one and its dE/dP 7 meV per GPa, though a soft crystal's error per GPa can be many times that."}, "notes": ["The remaining notes are on the crystal's structure and ground state.", "The gap in r²SCAN+rVV10 is typically 20 to 30% too narrow, by our tests."], "caution": "The crystal's structure or ground state is in some doubt; see the notes after the results.", "values": {"gap_slope_with_pressure_meV_per_GPa": -51.6, "gap_slope_with_log_volume_eV": 2.53, "least_direct_gap_slope_with_log_volume_eV": 2.51, "hydrostatic_bulk_modulus_GPa": 48.9}, "structure": {"cell": {"a": 4.036, "b": 11.659, "c": 4.172}, "sites": [["Ca", "2a", 0, 0.128, 0], ["Ge", "2a", 0, 0.6216, 0.0272], ["Se", "2a", 0, 0.3819, 0.9362], ["Se", "2a", 0, 0.8717, 0.0017]], "relaxed_in": "r²SCAN+rVV10", "starting_structure": "a calculated one from the Open Quantum Materials Database"}, "ground_state": {"method": "r²SCAN+rVV10", "program": "dft", "energy_above_hull_meV_per_atom": 63, "band_gap_eV": 1.17, "magnetic_order": "none"}, "notes_on_the_results": {"notes": ["With 2% less and more volume (steps of 0.02 in ln V), and the shape and atoms relaxed, the pressure changes by +1.02 and −0.94 GPa, which is a bulk modulus of 48.9 GPa. Each 1% of volume changes a by 0.24%, b by 0.33% and c by 0.43%.", "The r²SCAN+rVV10 gap changes by −53 meV when squeezed and by +48 meV when stretched, so dE/d ln V is 2.53 eV and dE/dP is −51.6 meV per GPa.", "The gap stays direct, so the least direct gap has nearly the same slope.", "The remaining notes are on the crystal's structure and ground state.", "Another structure of this formula, one from Alexandria in space group Pm, lies 27 meV per atom below the crystal."]}, "run_times": {"this_property": ["r²SCAN+rVV10 relaxation in a fixed cell, 6 runs (8 atoms, 196 k-points): from 12 s (5 steps) to 39 s (7 steps) on 16 vCPUs, summing to 2.5 min.", "r²SCAN+rVV10 single point with band energies, 3 runs (8 atoms, 50 k-points, bands at 53 k-points): 20 to 21 s each on 4 vCPUs (Intel Xeon), summing to 62 s.", "Together these used 45 vCPU-minutes."]}}